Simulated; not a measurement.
{"title": "C₂H₅* → H* + C₂H₄(g), at the two atoms of one dimer (Ge–C₂H₅ and Ge–H) on Ge(001)-2×1", "sort": "β-hydride elimination", "process": "epitaxy on Ge from the vapour, or its doping, pretreatment or contamination", "equation": "C₂H₅* → H* + C₂H₄(g)", "surface": "Ge(001)-2×1: rows of dimers, eight to a cell. It is clean but for the reacting site. The site is the two atoms of one dimer (Ge and Ge), of which the first bears C₂H₅ and the second H. In the equation, * marks a group on the surface.", "series": [{"series": "β-hydride elimination, as the crystal changes (reaction: C₂H₅* → H* + C₂H₄(g); face: (001)-2×1; cover of the other sites: none; site: the two atoms of one dimer; other atom's group: H)", "what_changes": "the crystal", "here": "Ge, at the two atoms of one dimer (Ge–C₂H₅ and Ge–H)"}, {"series": "β-hydride elimination, as the reaction changes (crystal: Ge; face: (001)-2×1; cover of the other sites: none; site: the two atoms of one dimer; other atom's group: H)", "what_changes": "the reaction", "here": "C₂H₅* → H* + C₂H₄(g), at the two atoms of one dimer (Ge–C₂H₅ and Ge–H)"}, {"series": "β-hydride elimination, as the cover of the other sites changes (reaction: C₂H₅* → H* + C₂H₄(g); crystal: Ge; face: (001)-2×1; other atom's group: H; at the two atoms of one dimer (Ge–C₂H₅ and Ge–H))", "what_changes": "the cover of the other sites", "here": "none"}], "method": {"slab": "The slab has 7 atomic layers, and was built at the bulk's r²SCAN+rVV10 lattice constants. Its lowest two layers are held, as is the underside's ending of H. The top's reconstruction and cover were chosen, and weren't tested against others. For this record DFT relaxed all but the 64 held atoms of the slab's 152 (Ge₁₁₂C₂H₃₈), in a periodic cell of 16.00 by 16.00 Å at 90° (2.56 nm²) that is 25 Å high.", "dft": "Plane-wave PAW DFT in our DFT code, with a cutoff of 510 eV (around which the plane waves fade out), the single k-point (0.25, 0.25), Gaussian smearing of 0.02 eV and a dipole correction. Each gas is one molecule in a box, at the same cutoff. Structures were converged on r²SCAN+rVV10's own forces, to 0.03 eV/Å unless a doubt says otherwise, by our optimiser, in which a learned potential only chooses the next point. Each energy is then a single point with a search for lower electronic states, magnetic ones included. The values in HSE06-D3(BJ), rev-vdW-DF2 and RPBE are such single points on r²SCAN+rVV10's structures, and not those methods' own minima or saddles. RPBE has no dispersion term, so can put a state that dispersion binds, as it does a large adsorbed molecule, far too high.", "search": "Paths were searched with the potential PET-MAD (PET-MAD-S 1.6, learned from r²SCAN without spin), with D3(BJ) added. From 4 choices of reacting atoms it relaxed 100 poses with the bonds half made, tried to climb from 9 of them to saddles, and drove the bonds from 10 other starts, and found 9 paths, repeats included. The choices were of these sorts: the group's β H atom goes to the Ge atom that bore the alkyl; the group's β H atom goes to a surface Ge atom that is two bonds from its site; the group's β H atom goes to a surface Ge atom that is three or more bonds from its site. 3 of the lowest paths were then tried in DFT. The record gives one that runs downhill from the gas if there is one, and otherwise the lowest, preferring those without side reactions. Each saddle has a negative curvature in DFT, and was followed down on both sides. A lower path, or another reaction altogether, may exist.", "zero_point_terms": "They are harmonic, from the vibrations of 15 atoms at and around the reacting bonds, with all the others held. Each is for r²SCAN+rVV10's own states, and needn't suit a method whose value is between others.", "warnings": "The optimiser's points go through the program's interface for dynamics, which can warn of a trajectory's energy whenever the search jumps to an unrelated structure. A real change of electronic state at a given structure shows against its single point, and is then listed as a doubt."}, "known_errors": ["Too few measurements were found to check this sort of step. Against 2 barriers to ethylene's leaving from ethyl groups on Si(001), with and without Ge, with zero-point terms added and the lowest of our mechanisms for each, r²SCAN+rVV10 was off by 0.06 eV on average (3% of their mean size), and too high in 1. On the same structures the error was 0.17 eV (9%) in HSE06-D3(BJ), 0.16 eV (8%) in rev-vdW-DF2, 0.59 eV (31%) in RPBE. Both references rest on desorption peaks with an assumed prefactor, and are uncertain by about 15%.", "In 94 random steps of this kind, a second search with two to four times the tries found a path more than 0.1 eV lower, or one with no barrier, in 6, where barriers averaged 1.0 eV. Six slower ones hadn't ended, and neither search can find a mechanism that wasn't among its routes.", "On our structures, mostly of non-metals, VASP's single points repeated 133 of r²SCAN+rVV10's barriers to 0.008 eV on average (1% of their mean size), and 159 reaction energies to 0.012 eV (1%). A finer k-mesh moved such values by under 0.01 eV on average (under 1%), and by 0.17 eV at most.", "Energies are electronic ones, extrapolated to no smearing, with no zero-point, thermal or entropy terms and no spin–orbit coupling. They hold for this slab and coverage, and the slab's size wasn't varied for this case."], "reacting_bonds": {"site_and_mechanism": "the group's β H atom goes to a surface Ge atom that is two bonds from its site", "bonds_to_form": ["H149–Ge15"], "bonds_to_break": ["C147–H149"], "bonds_free_to_break_or_stay": ["Ge11–C147", "Ge11–C146"]}, "outcome": "One saddle was found on the path. The path's largest rise is from the surface before the step to the products apart.", "values": [{"quantity": "barrier", "definition": "The energy of the saddle less that of the surface before the step. The path itself starts 0.05 eV above the latter, and no barrier between those two was calculated.", "eV": {"r²SCAN+rVV10": 1.81, "HSE06-D3(BJ)": 2.01, "rev-vdW-DF2": 1.69, "RPBE": 1.72}, "agreement": "The slab's 3 methods with dispersion span 0.32 eV, or 18% of r²SCAN+rVV10's value.", "zero_point_term_to_add_eV": {"r²SCAN+rVV10": -0.18}}, {"quantity": "reverse barrier", "definition": "The energy of the saddle less that of the path's end.", "eV": {"r²SCAN+rVV10": 0.53, "HSE06-D3(BJ)": 0.59, "rev-vdW-DF2": 0.44, "RPBE": 0.41}, "agreement": "The slab's 3 methods with dispersion span 0.15 eV, or 28% of r²SCAN+rVV10's value.", "zero_point_term_to_add_eV": {"r²SCAN+rVV10": -0.05}}, {"quantity": "largest rise", "definition": "Each method's own largest rise from one state to a later one, between the reactants and the products, among the states that it calculated. In r²SCAN+rVV10 it's from the surface before the step to the products apart.", "eV": {"r²SCAN+rVV10": 1.97, "HSE06-D3(BJ)": 2.1, "rev-vdW-DF2": 1.76, "RPBE": 1.72}, "agreement": "The slab's 3 methods with dispersion span 0.34 eV, or 17% of r²SCAN+rVV10's value.", "zero_point_term_to_add_eV": {"r²SCAN+rVV10": -0.19}}, {"quantity": "reaction energy", "definition": "The energy of the products apart less that of the surface before the step. It's negative where the step releases energy. The surface after was relaxed from this path's end, and may not be in its lowest form.", "eV": {"r²SCAN+rVV10": 1.97, "HSE06-D3(BJ)": 2.1, "rev-vdW-DF2": 1.76, "RPBE": 1.35}, "agreement": "The slab's 3 methods with dispersion agree on the sign, and span 0.34 eV, or 17% of r²SCAN+rVV10's value. RPBE, without dispersion, has the same sign as r²SCAN+rVV10.", "zero_point_term_to_add_eV": {"r²SCAN+rVV10": -0.19}}, {"quantity": "reaction energy to the lowest product found", "definition": "The same equation's energy, to the lowest product of a separate search over sites and conformers, which a learned potential proposed and DFT relaxed. No path to that product was calculated. This case's series take this value. Its route or site, before it relaxed: the group's β H atom goes to the Ge atom that bore the alkyl. In it Ge11 is bonded to H149, Ge23, Ge27 and Ge12; H149 is bonded to Ge11.", "eV": {"r²SCAN+rVV10": 1.63, "HSE06-D3(BJ)": 1.73, "rev-vdW-DF2": 1.49, "RPBE": 1.06}, "agreement": "The slab's 3 methods with dispersion agree on the sign, and span 0.24 eV, or 15% of r²SCAN+rVV10's value. RPBE, without dispersion, has the same sign as r²SCAN+rVV10."}, {"quantity": "reaction energy before anything leaves", "definition": "The energy of the path's end less that of the surface before the step.", "eV": {"r²SCAN+rVV10": 1.28, "HSE06-D3(BJ)": 1.41, "rev-vdW-DF2": 1.24, "RPBE": 1.31}, "agreement": "The slab's 3 methods with dispersion agree on the sign, and span 0.17 eV, or 13% of r²SCAN+rVV10's value. RPBE, without dispersion, has the same sign as r²SCAN+rVV10.", "zero_point_term_to_add_eV": {"r²SCAN+rVV10": -0.13}}, {"quantity": "desorption energy of what leaves", "definition": "The energy of the products apart less that of the path's end. It includes the surface's relaxation afterwards, and no barrier to it was searched for.", "eV": {"r²SCAN+rVV10": 0.69, "HSE06-D3(BJ)": 0.69, "rev-vdW-DF2": 0.51, "RPBE": 0.04}, "agreement": "The slab's 3 methods with dispersion agree on the sign, and span 0.18 eV, or 26% of r²SCAN+rVV10's value. RPBE, without dispersion, has the same sign as r²SCAN+rVV10.", "zero_point_term_to_add_eV": {"r²SCAN+rVV10": -0.06}}], "rate_constants": {"about": "log₁₀ of rates in s⁻¹ over one saddle at one site, by harmonic transition-state theory. Each takes its method's energies, and r²SCAN+rVV10's quantum vibrations of the atoms that the zero-point terms cover, with those under 50 cm⁻¹ raised to that. The spread is that of the methods with dispersion. It isn't the whole error, since tunnelling, other paths, anharmonic motion and the other atoms' entropy are left out. None is given where a barrier is too low for the theory, or from a molecule that the method binds by under 3kT. They haven't been checked against measurements, and aren't rates of growth or etching.", "tables": [{"of": "From the surface before the step over the saddle. The products lie above this saddle, so the whole step can be far slower.", "rates": [{"celsius": 300, "log10_per_second": {"r²SCAN+rVV10": -1.6, "HSE06-D3(BJ)": -3.3, "rev-vdW-DF2": -0.5, "RPBE": -0.8}, "spread_in_decades": 2.8}, {"celsius": 400, "log10_per_second": {"r²SCAN+rVV10": 0.7, "HSE06-D3(BJ)": -0.8, "rev-vdW-DF2": 1.6, "RPBE": 1.3}, "spread_in_decades": 2.4}, {"celsius": 500, "log10_per_second": {"r²SCAN+rVV10": 2.3, "HSE06-D3(BJ)": 1.0, "rev-vdW-DF2": 3.1, "RPBE": 2.9}, "spread_in_decades": 2.1}]}, {"of": "Backwards from the path's end over the saddle. The molecule can desorb instead, so this doesn't rank gases by how readily they react.", "rates": [{"celsius": 300, "log10_per_second": {"r²SCAN+rVV10": 8.2, "HSE06-D3(BJ)": 7.7, "rev-vdW-DF2": 9.0, "RPBE": null}, "spread_in_decades": 1.3}, {"celsius": 400, "log10_per_second": {"r²SCAN+rVV10": 8.9, "HSE06-D3(BJ)": 8.4, "rev-vdW-DF2": 9.5, "RPBE": null}, "spread_in_decades": 1.1}, {"celsius": 500, "log10_per_second": {"r²SCAN+rVV10": 9.4, "HSE06-D3(BJ)": 8.9, "rev-vdW-DF2": 9.9, "RPBE": null}, "spread_in_decades": 1.0}]}]}, "states": {"about": "All of these are r²SCAN+rVV10's, unless a key names another method. An atom's number is its place in the cell, and a bonded neighbour is any atom within about 1.3 times the sum of the covalent radii, which at a saddle can be a mere contact. Energies count from the surface before the step, with any arriving gas far away. An imaginary wavenumber is from DFT's curvature along a direction that the optimiser's model gave, so its size is a lower limit. Stiff vibrations are the harmonic ones above 1300 cm⁻¹, of the atoms around the reacting bonds alone. Bader's charges are left out where their basins were doubtful, and on a slab with covalent bonds between like atoms, where their signs can mislead. Löwdin's are on another scale, and are too positive by the electrons that their orbitals miss, as their mean shows. A slab's gap and edges are those of the whole thin slab at its k-points, surface states and underside included, so they aren't the material's own. Those points omit Γ, so they can overstate even the slab's gap, and serve only to compare states. Where a molecule has no bound empty level, its LUMO is a state of its box. The dipole is the whole cell's, and is positive where its positive end is on top.", "in_order": [{"state": "the surface before the step", "is": "a minimum", "energy_eV": 0.0, "lengths_Å": {"H149–Ge15": 4.61, "C147–H149": 1.09, "Ge11–C147": 2.91, "Ge11–C146": 1.98}, "bonded_neighbours_Å": {"Ge11": "C146 1.98, Ge23 2.46, Ge27 2.46, Ge12 2.50", "Ge15": "Ge31 2.44, Ge27 2.44, Ge16 2.51", "C146": "H151 1.09, H152 1.09, C147 1.52, Ge11 1.98", "C147": "H148 1.09, H150 1.09, H149 1.09, C146 1.52", "H149": "C147 1.09"}, "loewdin_charges_e": {"Ge11": 0.29, "Ge15": 0.2, "C146": -0.46, "C147": -0.43, "H149": 0.18, "mean of all atoms": 0.03}, "gap_eV": {"r²SCAN+rVV10": 0.75, "HSE06-D3(BJ)": 1.1}, "band_edges_from_the_vacuum_eV": {"r²SCAN+rVV10": {"highest_filled": -5.02, "lowest_empty": -4.28}, "HSE06-D3(BJ)": {"highest_filled": -5.13, "lowest_empty": -4.03}}, "dipole_e_Å": 0.07}, {"state": "the path's start", "is": "a minimum", "energy_eV": 0.05, "lengths_Å": {"H149–Ge15": 3.27, "C147–H149": 1.09, "Ge11–C147": 2.92, "Ge11–C146": 1.98}}, {"state": "the saddle", "is": "a saddle", "energy_eV": 1.81, "lengths_Å": {"H149–Ge15": 1.61, "C147–H149": 1.94, "Ge11–C147": 3.22, "Ge11–C146": 2.31}, "angles_deg": {"C147–H149–Ge15": 148}, "imaginary_wavenumber_per_cm": 466, "stiff_vibrations_per_cm": [1449, 1525, 1693, 2022, 3085, 3140, 3175, 3241], "bonded_neighbours_Å": {"Ge11": "C146 2.31, Ge27 2.42, Ge23 2.48, Ge12 2.51", "Ge15": "H149 1.61, Ge27 2.43, Ge31 2.49, Ge16 2.57", "C146": "H151 1.09, H152 1.09, C147 1.38, Ge11 2.31", "C147": "H148 1.08, H150 1.08, C146 1.38", "H149": "Ge15 1.61"}, "loewdin_charges_e": {"Ge11": 0.24, "Ge15": 0.08, "C146": -0.39, "C147": -0.19, "H149": -0.03, "mean of all atoms": 0.03}, "gap_eV": {"r²SCAN+rVV10": 0.71, "HSE06-D3(BJ)": 1.05}, "dipole_e_Å": 0.27}, {"state": "the path's end", "is": "a minimum", "energy_eV": 1.28, "lengths_Å": {"H149–Ge15": 1.55, "C147–H149": 3.32, "Ge11–C147": 2.37, "Ge11–C146": 2.42}, "bonded_neighbours_Å": {"Ge11": "C147 2.37, C146 2.42, Ge23 2.47, Ge27 2.49, Ge12 2.50", "Ge15": "H149 1.55, Ge27 2.46, Ge31 2.47, Ge16 2.58", "C146": "H151 1.08, H152 1.08, C147 1.36, Ge11 2.42", "C147": "H150 1.08, H148 1.08, C146 1.36, Ge11 2.37", "H149": "Ge15 1.55"}, "loewdin_charges_e": {"Ge11": 0.23, "Ge15": 0.05, "C146": -0.24, "C147": -0.24, "H149": -0.05, "mean of all atoms": 0.03}, "gap_eV": {"r²SCAN+rVV10": 0.71, "HSE06-D3(BJ)": 1.06}, "dipole_e_Å": 0.26}, {"state": "the surface after the step", "is": "a minimum", "lengths_Å": {"H149–Ge15": 1.55}, "stiff_vibrations_per_cm": [2023, 2038], "bonded_neighbours_Å": {"Ge11": "Ge27 2.42, Ge23 2.42, Ge12 2.51", "Ge15": "H149 1.55, Ge27 2.47, Ge31 2.47, Ge16 2.58", "H149": "Ge15 1.55"}, "loewdin_charges_e": {"Ge11": 0.22, "Ge15": 0.08, "H149": -0.03, "mean of all atoms": 0.03}, "gap_eV": {"r²SCAN+rVV10": 0.71, "HSE06-D3(BJ)": 1.05}, "band_edges_from_the_vacuum_eV": {"r²SCAN+rVV10": {"highest_filled": -5.11, "lowest_empty": -4.41}, "HSE06-D3(BJ)": {"highest_filled": -5.21, "lowest_empty": -4.16}}, "dipole_e_Å": -0.12}, {"state": "the leaving gas", "is": "a molecule of C₂H₄", "stiff_vibrations_per_cm": [1384, 1472, 1684, 3119, 3140, 3196, 3226], "bonded_neighbours_Å": {"C146": "H151 1.08, H152 1.08, C147 1.32", "C147": "H148 1.08, H150 1.08, C146 1.32"}, "loewdin_charges_e": {"C146": -0.29, "C147": -0.29, "mean of all atoms": 0.04}, "homo_lumo_gap_eV": {"r²SCAN+rVV10": 6.24, "HSE06-D3(BJ)": 7.1}}]}, "structures": {"about": "Positions in Å of the reacting groups and the atoms that hold them, with the vacuum along +z. The slab is periodic in its plane, so two bonded atoms may be printed a cell apart. The minima and saddles are r²SCAN+rVV10's.", "the path's start": "Ge11 8.82 8.01 15.35; Ge12 11.32 8.01 15.29; Ge15 9.04 12.05 14.93; Ge16 11.42 11.98 15.74; Ge23 8.10 6.04 14.07; Ge27 8.11 9.97 14.05; Ge31 8.09 14.14 14.14; C146 8.09 8.05 17.19; C147 8.39 9.36 17.90; H148 9.47 9.56 17.94; H149 7.92 10.20 17.39; H150 8.02 9.35 18.93; H151 7.02 7.86 17.12; H152 8.54 7.20 17.71", "the saddle": "Ge11 8.85 8.16 15.11; Ge12 11.36 8.04 15.26; Ge15 8.90 11.94 15.25; Ge16 11.42 11.96 15.78; Ge23 8.07 6.03 14.11; Ge27 8.13 10.11 13.86; Ge31 8.11 14.06 14.21; C146 8.01 8.51 17.23; C147 7.91 9.80 17.70; H148 8.71 10.25 18.27; H149 8.20 11.34 16.57; H150 6.95 10.30 17.73; H151 7.09 7.98 17.00; H152 8.83 7.90 17.61", "the path's end": "Ge11 8.90 8.01 15.05; Ge12 11.40 8.01 15.24; Ge15 8.86 12.04 15.38; Ge16 11.40 11.98 15.81; Ge23 8.08 5.94 14.01; Ge27 8.11 10.13 14.02; Ge31 8.13 14.05 14.15; C146 8.23 7.31 17.27; C147 8.13 8.66 17.20; H148 8.97 9.30 17.46; H149 8.09 11.95 16.72; H150 7.18 9.16 17.02; H151 7.36 6.68 17.12; H152 9.15 6.82 17.56"}, "run_times": ["relaxations with the learned potential PET-MAD and D3(BJ) (152 atoms): 47 s on 8 vCPUs (AMD EPYC).", "r²SCAN+rVV10 relaxation in our DFT code, with the learned potential PET-MAD choosing the steps, 9 runs (146 to 152 atoms): 128 to 650 s each on 16 vCPUs (AMD EPYC, Intel Xeon).", "r²SCAN+rVV10 single point in our DFT code, with a search for lower electronic states, 11 runs (146 to 152 atoms): 237 to 858 s each on 16 vCPUs (AMD EPYC, Intel Xeon).", "search for the step's paths with the learned potential PET-MAD and D3(BJ) (152 atoms): 4,817 s on 16 vCPUs (AMD EPYC).", "r²SCAN+rVV10 search for saddles and their ends in our DFT code, with the learned potential PET-MAD choosing the steps (152 atoms): 4,064 s on 16 vCPUs (Intel Xeon).", "search for the lowest product with the learned potential PET-MAD and D3(BJ) (152 atoms): 254 s on 16 vCPUs (Intel Xeon).", "r²SCAN+rVV10 relaxation of a molecule in our DFT code, with the learned potential PET-MAD choosing the steps (6 atoms): 66 s on 8 vCPUs (Intel Xeon).", "r²SCAN+rVV10 single point of a molecule in our DFT code, with a search for lower electronic states (6 atoms): 89 s on 8 vCPUs (Intel Xeon).", "rev-vdW-DF2 single point in our DFT code, with a search for lower electronic states, 2 runs (146 to 152 atoms): 313 to 480 s each on 16 vCPUs (Intel Xeon).", "RPBE single point in our DFT code, with a search for lower electronic states, 2 runs (146 to 152 atoms): 187 to 240 s each on 16 vCPUs (Intel Xeon).", "a run of our DFT code that needed more memory (146 atoms): 686 s on 16 vCPUs (Intel Xeon).", "HSE06-D3(BJ) single point in our DFT code, with a search for lower electronic states, 2 runs (146 to 152 atoms): 41 to 43 s each on one H100.", "rev-vdW-DF2 single point of a molecule in our DFT code, with a search for lower electronic states (6 atoms): 43 s on 8 vCPUs (Intel Xeon).", "RPBE single point of a molecule in our DFT code, with a search for lower electronic states (6 atoms): 26 s on 8 vCPUs (Intel Xeon).", "HSE06-D3(BJ) single point of a molecule in our DFT code, with a search for lower electronic states (6 atoms): 45 s on 8 vCPUs (Intel Xeon).", "rev-vdW-DF2 single points on 3 structures in our DFT code, with a search for lower electronic states (152 atoms): 685 s on 16 vCPUs (AMD EPYC).", "RPBE single points on 3 structures in our DFT code, with a search for lower electronic states (152 atoms): 594 s on 16 vCPUs (AMD EPYC).", "HSE06-D3(BJ) single points on 3 structures in our DFT code, with a search for lower electronic states (152 atoms): 118 s on one H100.", "r²SCAN+rVV10 force constants by finite differences in our DFT code, 4 runs (146 to 152 atoms): 2,681 to 5,447 s each on 16 vCPUs (Intel Xeon, Intel Xeon 6975P-C).", "r²SCAN+rVV10 force constants by finite differences in our DFT code (6 atoms): 252 s on 8 vCPUs (Intel Xeon)."]}